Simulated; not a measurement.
{"formula": "BaYMg4", "space_group": "F-43m", "property": "optical response and colour of a metal", "method": {"name": "r²SCAN", "program": "dft", "known_error": "In our tests on 21 metals, its reflectance near 633 nm missed the measured one by 4 percentage points in the median, but by 19 to 28 in copper, TiN and AuAl₂, and in an earlier test by 38 in VN."}, "notes": ["The spectrum is that of independent particles, without local fields or spin–orbit coupling. The free electrons' damping isn't calculated, but taken as 0.1 eV. The transitions between bands are smeared by 0.1 eV, and their lifetimes, which would smooth peaks and dips, are left out.", "A reflectance is a flat surface's at normal incidence, and the colour is that of its mirror reflection in daylight. They and ε are means over polarisations. The film is free-standing and has that mean ε, and the sunlight is AM1.5G. The sphere is far smaller than the wavelength, and a value for a range is a mean over photon energy. The dip is the lowest clear local minimum from 390 to 750 nm, and its place is only rough.", "The lowest plasmon is taken as the first energy at which ε₁ rises through zero with an ε₂ under 2, or under 5 if that zero is sharp. The strongest peak of energy loss can lie far higher. Over 8 eV ε₁ often grazes zero, so the plasmon can be many eV wide, and another zero could have counted. Its energy hasn't been tested against measurement."], "structure": {"cell": {"a": 8.908}, "sites": [["Ba", "4a", 0, 0, 0], ["Y", "4c", 0.25, 0.25, 0.25], ["Mg", "16e", 0.6237, 0.6237, 0.6237]], "relaxed_in": "r²SCAN", "starting_structure": "a calculated one from the Alexandria database"}, "values": {"unscreened_plasma_energy_of_free_electrons_eV": 3.26, "lowest_plasmon_eV": 9.85, "interband_onset_eV": null, "reflectance_percent": {"450 nm": 55, "550 nm": 40, "633 nm": 55, "650 nm": 59}, "permittivity_at_633_nm": {"ε1": -4.7, "ε2": 7.3}, "dip_in_reflectance": {"wavelength_nm": 560, "reflectance_percent": 39}, "interband_ε2": {"0.5 eV": 75, "0.75 eV": 90, "1 eV": 32, "1.25 eV": 25, "1.5 eV": 12, "2 eV": 7.2, "3 eV": 9.4, "5 eV": 2.7}, "plasmonic_quality_−ε1/ε2_at_633_nm": 0.65, "colour_CIELAB": {"L*": 72, "a*": 11, "b*": -11, "C*": 16}, "sunlight_absorbed_by_an_opaque_piece_percent": 35, "daylight_through_a_10_nm_film_percent": 41, "absorption_of_a_small_sphere_in_water_um2_per_um3": {"400 to 700 nm": 23, "700 to 1350 nm": 5.5}, "mean_interband_ε2_from_800_to_2500_nm": 45}, "ground_state": {"method": "r²SCAN", "program": "dft", "energy_above_hull_meV_per_atom": 53, "magnetic_order": "none"}, "notes_on_the_results": {"notes": ["The mean ε₁ first rises through zero at 2.19 eV, but with an ε₂ of 8.5 that is too damped to count as a plasmon. The lowest zero that is sharp, or has little loss, is the plasmon at 9.85 eV.", "Up to 8 eV, the mean ε₂ of the transitions between bands has a local peak of 14 at 2.6 eV. It is already over 1 at 0.3 eV, the lowest energy that is looked at, so no onset is given. A clear window, in which it stays under 1 just above the plasmon, is looked for only where the plasmon lies under 5 eV.", "Between 0.5 and 5 eV, a small sphere of it in water absorbs with its most prominent peak at 2.02 eV, where its cross-section for each volume is 29 μm² per μm³ and ε is −3.3 + 7.4i. By 5 eV that cross-section has risen further, to 185. The sphere's plasmon needs ε₁ near −3.5 and a small ε₂."]}, "run_times": {"this_property": ["r²SCAN single point with independent-particle optics (6 atoms, 7×7×7 k-mesh, 93 bands, k·p interpolation between the k-points): 28 s on 4 vCPUs (AMD EPYC)."]}}